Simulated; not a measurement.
{"material": "amorphous Ti₅₀La₂₆Si₂₄ oxide", "nominal_atomic_percent": {"La": 9.06, "O": 65.16, "Si": 8.36, "Ti": 17.42}, "how_its_cells_were_made": "The learned potential PET-MAD-S 1.6 cooled 6 melts of about 100 atoms (starting temperature 3500 to 3900 K) at 78 to 85 K/ps, with its pressure corrected to DFT's, to 45% of their starting temperature, and then to 300 K in a few ps. VASP, in r²SCAN+rVV10 without spin, then relaxed each glass's atoms and volume at 0 K. Springs kept the hot anions from pairing. So fast a quench leaves more disorder than a real glass has, and the composition may really crystallise or unmix.", "cell": "Number 1 of 6. One cell's values scatter about the glass's.", "atoms_in_the_cell": {"La": 10, "O": 67, "Si": 8, "Ti": 18}, "structure": {"method": "A learned potential's quench, last relaxed in r²SCAN+rVV10 by our DFT code.", "cubic_cell_side_angstrom": 10.963, "positions_angstrom": {"La": [[0.25, 6.46, 8.05], [4.03, 9.31, 1.46], [1.39, 2.66, 6.8], [8.34, 0.99, 7.53], [6.38, 1.06, 3.85], [6.78, 0.81, 10.93], [10.29, 7.35, 1.04], [6.4, 6.43, 0.03], [2.37, 9.9, 5.92], [6.02, 8.07, 6.01]], "O": [[9.54, 7.92, 5.01], [10.42, 5.83, 3.06], [4.29, 9.33, 7.27], [0.07, 0.98, 2.61], [1.35, 5.69, 1.26], [0.5, 8.69, 6.7], [1.62, 9.02, 0.55], [7.06, 6.65, 4.52], [9.73, 2.6, 5.95], [5.97, 8.05, 1.91], [0.71, 0.79, 5.34], [8.84, 0.81, 3.95], [9.16, 10.16, 6.48], [10.59, 3.12, 10.36], [4.86, 4.94, 9.44], [7.62, 10.11, 1.86], [2.69, 4.65, 3.3], [5.3, 3.71, 4.15], [9.22, 5.25, 5.58], [10.41, 9.54, 2.02], [7.76, 4.82, 3.16], [3.16, 7.29, 2.52], [5.22, 5.4, 2.03], [4.13, 8.88, 4.48], [3.83, 6.69, 0.17], [10.95, 1.21, 8.17], [9.24, 7.79, 7.61], [3.31, 3.89, 0.62], [3.51, 2.14, 3.29], [8.21, 4.58, 0.59], [3.24, 6.32, 7.35], [6.97, 9.03, 8.1], [2.06, 9.98, 3.2], [9.82, 4.28, 7.97], [4.76, 2.14, 10.72], [7.55, 3.52, 6.89], [6.0, 1.24, 6.1], [10.67, 8.61, 9.75], [7.08, 2.55, 2.02], [5.27, 9.84, 10.56], [2.67, 0.54, 1.02], [8.98, 1.12, 0.99], [9.71, 3.31, 2.33], [6.83, 9.41, 4.13], [5.12, 0.57, 1.9], [5.9, 5.75, 6.87], [5.64, 0.51, 8.49], [1.1, 5.02, 6.42], [2.33, 2.3, 9.21], [4.46, 6.28, 4.62], [2.13, 7.2, 4.97], [8.25, 7.84, 10.57], [8.0, 2.56, 9.52], [2.05, 7.62, 9.31], [1.87, 10.21, 9.09], [3.22, 3.74, 5.61], [5.07, 7.56, 9.12], [7.51, 5.24, 9.1], [10.59, 5.61, 10.25], [3.38, 1.04, 6.81], [1.06, 3.22, 1.42], [2.18, 4.87, 9.42], [4.86, 2.92, 7.98], [0.63, 3.26, 4.25], [0.35, 0.59, 0.1], [8.44, 7.64, 2.57], [8.48, 10.6, 9.51]], "Si": [[1.3, 8.93, 9.9], [8.15, 3.74, 2.0], [7.2, 8.72, 2.71], [3.65, 3.53, 4.06], [9.06, 3.99, 6.54], [3.46, 7.48, 4.08], [9.87, 8.74, 6.38], [4.9, 1.39, 7.3]], "Ti": [[0.61, 4.39, 2.85], [10.57, 2.09, 0.92], [6.22, 4.48, 7.92], [1.02, 4.5, 10.77], [8.92, 6.43, 4.16], [2.68, 5.61, 5.84], [8.67, 8.86, 9.16], [3.64, 6.53, 9.17], [10.54, 1.69, 4.38], [5.98, 5.35, 3.68], [1.13, 0.91, 9.45], [5.34, 9.54, 8.74], [9.23, 10.91, 2.34], [3.82, 1.78, 1.43], [1.13, 10.48, 1.86], [3.34, 5.62, 1.52], [3.82, 3.37, 9.75], [8.84, 4.09, 9.72]]}}, "density": {"method": "The volume that VASP's r²SCAN+rVV10 gave after the learned potential's quench.", "known_error": "It was 4% from the measured density (root mean square) in 45 oxide glasses and dense films.", "g_per_cm3": 4.47}, "thermal_conductivity": {"method": "Calculated by the harmonic theory of Allen and Feldman, in r²SCAN+rVV10 without spin, by our plane-wave PAW DFT code. That relaxed the cell's atoms again at its volume, to 0.003 eV/Å, and found its force constants by perturbation theory, at 500 eV and Γ. They were interpolated to 4×4×4 wavevectors, with the long-ranged forces of the Born charges. A mode's diffusivity sums its couplings to the others by the heat flux, and we gave that sum's delta function a Gaussian's standard deviation of 1.1 meV, which is four spacings of the lower half of the modes. The modes have Bose–Einstein statistics, and the structure is frozen at every temperature. Anharmonicity, the long free paths of sound waves, any electrons' heat and a film's interfaces are left out.", "known_error": "It usually reads low, and it failed its check on films. For about 55 bulk oxide glasses at room temperature, it gave a median 0.8 of the measured value, and 0.65 to 1.1 for eight in ten. About a quarter of those were measured as diffusivities, which we multiplied by our own heat capacities. For 19 oxide and nitride films the median was 0.8 too, but that range was 0.5 to 1.6, and it predicted the changes between one laboratory's films no better than assuming none. In–Zn and In–Ga–Zn oxides read 0.45 to 0.75, and no oxide of Hf or Zr could be checked. Other temperatures are nearly unchecked, and the cold values can be much lower still, as Si₃N₄'s was at 100 K.", "at_300_k_w_per_m_k": 0.804, "along_x_y_and_z_at_300_k_w_per_m_k": [0.8, 0.798, 0.815], "by_temperature_w_per_m_k": {"100 K": 0.398, "150 K": 0.555, "200 K": 0.666, "250 K": 0.746, "300 K": 0.804, "400 K": 0.88, "500 K": 0.925, "600 K": 0.952}}, "dielectric_response": {"method": "Perturbation theory in r²SCAN+rVV10 by our DFT code, on a shifted 2×2×2 mesh, with the ions' part from the harmonic modes at Γ. One soft mode can dominate that part in a cell.", "known_error": "These weren't themselves checked against measurements. In 356 oxide cells both constants were a median 2% above those of a method in VASP, whose static constant erred by about 25% against measured oxides. That one was 1.6 to 1.8 times too high for five of nine films with much La or Zr, and only 0.4 to 0.6 of the four highest measured constants, those of Nb₂O₅, SrTa₂O₆, LaLuO₃ and a bismuth borate.", "electronic_dielectric_constant": 4.2, "static_dielectric_constant": 18.4, "mean_born_charges_e": {"La": 4.39, "O": -2.32, "Si": 3.62, "Ti": 4.6}}, "run_times": ["r²SCAN+rVV10 relaxation, perturbation theory with a field and Allen–Feldman sums in our DFT code (103 atoms): 599 s on 16 vCPUs (AMD EPYC)."]}